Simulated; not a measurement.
{"formula": "La3AlO", "space_group": "Pm-3m", "property": "Bader charges", "method": {"name": "r²SCAN+rVV10, with Bader's analysis of the density", "program": "our DFT code", "known_error": "In our tests on over 100 crystals, our DFT code's and VASP's mean charges of an element differed by 0.01 e in the median, and by about 0.3 e at most, in perchlorates, where our DFT code's match a calculation with all the electrons."}, "notes": ["A Bader charge is not an oxidation state: in a salt it's usually smaller, and in an alloy it also counts how the atoms share the space.", "Our own script averages the atoms' charges, and gives any maximum of the density on a bond between two like atoms of a non-metal or metalloid to those atoms.", "Electrons between the atoms, as in an electride, count as an atom's unless the density has a maximum there."], "values": {"mean_charges_e": {"La": 1.06, "Al": -1.7, "O": -1.47}, "mean_basin_volumes_Å3": {"La": 25.6, "Al": 37.8, "O": 11.9}}, "structure": {"cell": {"a": 5.018}, "sites": [["La", "3c", 0, 0.5, 0.5], ["Al", "1a", 0, 0, 0], ["O", "1b", 0.5, 0.5, 0.5]], "relaxed_in": "r²SCAN+rVV10", "starting_structure": "a calculated one from the Materials Project"}, "ground_state": {"method": "r²SCAN+rVV10", "program": "our DFT code", "energy_above_hull_meV_per_atom": 0, "magnetic_order": "none"}, "run_times": {"this_property": ["Our DFT code, r²SCAN+rVV10 single point with Bader charges (5 atoms, 686 k-points): 9 s on 4 vCPUs (AMD EPYC)."]}}